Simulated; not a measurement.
{"formula": "Y2PtSe", "space_group": "R3m", "property": "relaxed structure and formation energy", "method": {"name": "r²SCAN+rVV10", "program": "our DFT code"}, "notes": ["A learned potential took the relaxation's first steps, and DFT finished it. No distortion of lower symmetry was looked for, except any that an order of spins or orbitals brings, so the crystal may be unstable against one.", "The values with spin–orbit coupling rest on a further run, with no atom moved. All the others leave it out. In our tests on six compounds, our DFT code and VASP differed by 0.01 eV per atom on average in the coupling's effect on the formation energy.", "The hull is built from a list of measured and predicted phases of these elements, in the same method. Most of those were relaxed by a learned potential and then loosely by DFT, which in a few left the potential's cell as it was.", "In our tests the cohesive energies of 22 transition metals missed by 0.4 eV per atom on average, and a compound carries its elements' errors in proportion.", "The states at the Fermi level are averaged over about 0.1 eV.", "A label such as Y1 counts that element's sites, in the structure's order.", "The formation energy is relative to hcp Y (ferromagnetic in r²SCAN+rVV10, unlike the real metal; the moments lower that metal by about 40 meV per Y atom), fcc Pt and trigonal Se."], "values": {"formation_energy_eV_per_atom": -1.594, "energy_above_hull_meV_per_atom": 116, "cohesive_energy_eV_per_atom": 5.97, "band_gap_eV": 0.0, "states_at_fermi_level_per_eV_per_atom": 0.29, "unenhanced_sommerfeld_coefficient_mJ_per_K2_per_mol_of_atoms": 0.68, "density_g_per_cm3": 7.61, "volume_Å3_per_atom": 24.65, "magnetic_order": "none", "formation_energy_with_spin_orbit_eV_per_atom": -1.577, "band_gap_with_spin_orbit_eV": 0.0, "states_at_fermi_level_with_spin_orbit_per_eV_per_atom": 0.31, "dimensions_of_bonding": 3, "is_polar": true, "nearest_neighbours_Å": {"Y–Pt": 2.8, "Y–Se": 3.02}, "neighbours": {"Y1": "3 Pt at 2.80 Å and 3 Se at 3.02 Å", "Y2": "3 Pt at 2.80 Å and 3 Se at 3.05 Å", "Pt": "6 Y at 2.80 Å [octahedron]", "Se": "6 Y (3 at 3.02 and 3 at 3.05 Å) [SeY₆ trigonal prism]"}, "shortest_distances_of_other_pairs_Å": {"Y–Y": 3.9}, "lowest_mixture_of_other_formulas": [{"formula": "Y6PtSe5", "space_group": "C2/m", "share_of_atoms": 0.6, "formation_energy_eV_per_atom": -1.968, "structure_is_from": "Alexandria"}, {"formula": "YPt", "space_group": "Pnma", "share_of_atoms": 0.4, "formation_energy_eV_per_atom": -1.322, "structure_is_from": "the Materials Project"}], "energy_above_that_mixture_meV_per_atom": 116}, "structure": {"cell": {"a": 4.023, "c": 21.106}, "sites": [["Y", "3a", 0, 0, 0], ["Y", "3a", 0, 0, 0.1848], ["Pt", "3a", 0, 0, 0.5924], ["Se", "3a", 0, 0, 0.4247]], "relaxed_in": "r²SCAN+rVV10", "before_relaxation": {"source": "a calculated one from the Alexandria database", "space_group": "R3m", "cell": {"a": 4.056, "c": 21.303}, "sites": [["Y", "3a", 0, 0, 0], ["Y", "3a", 0, 0, 0.1843], ["Pt", "3a", 0, 0, 0.592], ["Se", "3a", 0, 0, 0.4246]]}}, "notes_on_the_results": {"notes": ["Through its 3 Se, each Y shares a face with 1 Y, and corners with 12 Y (Y–Se–Y 83 to 135°). That count leaves out Pt.", "Another structure of this formula, one from Alexandria in space group Cmcm, lies 94 meV per atom below the crystal. That structure has a formation energy of −1.688 eV per atom and 23.1 Å³ per atom, and is listed with 8 atoms in its primitive cell. On its own mesh of k-points, that structure's gap is zero in r²SCAN+rVV10.", "No lower state came from starting with parallel spins.", "It has no gap, as the valence and conduction bands overlap, by at least 0.60 eV.", "With spin–orbit coupling it has no gap, as the valence and conduction bands overlap by at least 0.53 eV. Without it there is none, as they overlap by at least 0.60 eV. The two overlaps come from different k-points, so a change in them needn't all be the coupling's."], "on_the_method": {"known_error": "On compounds with a large volume per atom in our tests, it missed measured formation enthalpies by 0.06 eV per atom and volumes by 1.7% on average. Its competing phases and elements may have used any of our builds. Put on one zero, their energies agreed within 0.13 meV per atom in nine of ten, but about one magnetic run in fifty ended in another state."}}, "run_times": {"relaxation_and_ground_state": ["The learned potential PET-MAD, first guess at the structure, which DFT may not use (4 atoms): 16 s on 4 vCPUs (AMD EPYC).", "Our DFT code, r²SCAN+rVV10 single point, 4 runs (4 atoms): from 11 s (392 k-points, light settings) to 21 s (392 k-points, spin-polarised, light settings) on 4 vCPUs (Intel Xeon), summing to 64 s.", "Our DFT code, r²SCAN+rVV10 relaxation (4 atoms, 400 k-points, 5 steps): 13 s on 4 vCPUs (Intel Xeon).", "Our DFT code, r²SCAN+rVV10 relaxation (4 atoms, 2,704 k-points, 5 steps): 40 s on 16 vCPUs (Intel Xeon).", "Our DFT code, r²SCAN+rVV10 single point with band energies, 3 runs (4 atoms, 500 k-points): from 11 s (bands at 18 k-points) to 36 s (bands at 15 k-points) on 4 vCPUs (Intel Xeon), summing to 65 s.", "Our DFT code, r²SCAN+rVV10 single point with band energies (4 atoms, 500 k-points, bands at 837 k-points): 10 s on 16 vCPUs (Intel Xeon).", "Our DFT code, r²SCAN+rVV10 single point with density of states (4 atoms, 1,372 k-points): 20 s on 4 vCPUs (Intel Xeon).", "Our DFT code, r²SCAN+rVV10+SOC single point with density of states (4 atoms, 1,372 k-points): 20 s on 16 vCPUs (Intel Xeon).", "Our DFT code, r²SCAN+rVV10+SOC single point with band energies (4 atoms, 1,372 k-points, bands at 10 k-points): 20 s on 16 vCPUs (Intel Xeon).", "Together these used 36 vCPU-minutes."]}}